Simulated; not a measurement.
{"material": "F-43m NiMnSb(111) on Pm-3n W(111)", "family": "joints between two conductors", "design": {"substrate": "W Pm-3n", "film": "NiMnSb", "fit": 1}, "method": "One abrupt interface between two stoichiometric slabs in vacuum, at 0 K, with the film strained to the substrate. Indices are on the axes of each space group's standard setting. Each crystal was relaxed beforehand in r²SCAN+rVV10 in VASP. The learned potential PET-MAD ranked its faces and endings, and with D3 chose the arrangement, and but for magnetic metals and some other magnets set the film's thinning and inner displacements and each slab's far face, which DFT holds as they are. r²SCAN+rVV10 in our DFT code (PAW, 480 eV, dipole correction) relaxed up to 6 Å on each side of the interface, and the same atoms of each slab alone, for up to three pairs of endings. The values are those of the pair with the highest work of separation less the cost of its two cuts, which is the potential's less what the bare slabs gain in DFT.", "check_against_measurements": {"summary": "The works were compared with published values for 30 pairs. The 6 pairs of solid elements, whose values rest on estimated surface energies, were 0.27 J/m² off (root mean square), but the 24 of a metal on a carbide, nitride or boride, mostly measured as liquid drops and then raised by 28% (the median by which the solid metals' calculated surface energies exceed their liquids' measured surface tensions), were 1.3 J/m² too high on average, and their differences hardly beat predicting none (1.15 against 1.26 J/m²). The work functions of 41 faces, nearly all of elements, were 0.31 eV off, and 0.11 eV too low on average. Works between other compounds, and the distance, are unchecked. About a fifth of the library was added after this comparison: most of its magnets, ordered alloys and semimetals, every crystal of over 24 atoms, and those with Pr, Nd or a noble gas.", "properties": {"work of separation": {"bar": "missed, with an error in a change of 1.18 J/m², against a bar of 0.45 and 1.44 for predicting no change", "least_change_taken_as_resolved": "1.45 J/m²"}, "contact potential": {"bar": "missed, with an error in a change of 0.41 eV, against a bar of 0.30 and 0.82 for predicting no change", "least_change_taken_as_resolved": "0.45 eV"}}}, "warnings": ["r²SCAN often makes a magnetic metal's moments too large, as it may NiMnSb's.", "Nothing tests how far the two crystals would react in time, or whether this interface could be grown. Other faces, endings or oxygen contents can give very different values."], "substrate": {"formula": "W", "space_group": "Pm-3n", "lattice_lengths_A": [5.037, 5.037, 5.037], "face": "(111)", "cells_in_the_ending": 1, "outer_planes_before_relaxing": "W, W₃ at 0.7 Å, W at 1.5 Å, W₃ at 2.2 Å", "bare_work_function_eV": 4.36}, "film": {"formula": "NiMnSb", "space_group": "F-43m", "lattice_lengths_A": [5.867, 5.867, 5.867], "face": "(111)", "cells_in_the_ending": 1, "outer_planes_before_relaxing": "Mn, Ni at 0.8 Å, Sb at 1.7 Å", "on_the_relaxed_bare_face": "each element's outermost atom lies at a depth of 0.0 Å for Mn, 0.8 Å for Ni and 1.6 Å for Sb", "note": "The lattice lengths are the unstrained crystal's, and the bare levels the strained film's.", "bare_work_function_eV": 3.99}, "fit": "3 cells of NiMnSb(111) on 1 of W(111), with [2-1-1] along [10-1], in 43.9 Å² and 68 atoms; the film is strained by −0.9% and −0.9% in the plane and +0.9% along its normal", "values": {"work_of_separation_J_per_m2": 5.06, "shortest_distance_across_A": 2.53, "contact_potential_eV": -0.37}, "standard_errors": {}, "definitions": {"work_of_separation_J_per_m2": "The energy to part the interface into two relaxed slabs, with the film still strained.", "shortest_distance_across_A": "The shortest distance between an atom of the substrate and one of the film.", "contact_potential_eV": "The film's work function less the substrate's, on the bare faces that join."}, "search": ["the learned potential PET-MAD, with D3's dispersion, relaxed 32 placings of 2 pairs of endings, and has a work of separation of 5.71 J/m² for this one", "W ends, before relaxing and in one cell of its face, in W, W₃ at 0.7 Å, W at 1.5 Å, W₃ at 2.2 Å", "NiMnSb ends, before relaxing and in one cell of its face, in Mn, Ni at 0.8 Å, Sb at 1.7 Å", "the potential has no spin, and was given Ti in place of Mn", "in the search, magnetic NiMnSb kept its bulk's structure throughout"], "other_endings": ["in the same DFT with W ending in W₃, W at 0.7 Å, W₃ at 1.5 Å, W at 2.2 Å, which ranks 0.70 J/m² behind: contact potential −0.50 eV and work of separation 4.37 J/m², with a bare work function of 4.49 eV for W and Ni–W nearest across (its joined cell's furthest atom, of Mn, moved 0.24 Å)"], "bonding": "shortest distance across 2.53 Å (Mn–W, the film's atom first); contacts within 1.17 times their covalent radii and 0.7 Å of both atoms' shortest: Mn–W 34.1 per nm² at 2.53–2.98 Å, Ni–W 13.7 per nm² at 2.57–2.86 Å, Sb–W 2.3 per nm² at 2.78 Å", "magnetism": ["bulk NiMnSb is ferromagnetic, with 3.9 µB on Mn and 4.0 µB for each formula unit, which came lowest from 9 collinear starts in VASP's r²SCAN before it was relaxed, by 77 meV for each magnetic atom; longer and non-collinear orders weren't tried, and the real crystal's may differ", "in our DFT code's spheres, which differ from VASP's, its magnetic atoms nearest the interface have 3.3 µB on Mn, against 4.0 µB on Mn at the bare face; inside the slab they have 3.8 to 3.9 µB on Mn", "with spins started as in the bulk, the joined cell has 44.8 µB, and its parts 48.8"], "moments_of_the_structures_atoms_bohr_magnetons": [-0.01, -0.01, -0.01, 0.01, -0.0, -0.0, -0.0, 0.0, -0.0, -0.0, -0.0, -0.0, -0.0, -0.0, -0.0, -0.01, 0.01, 0.01, 0.01, 0.0, -0.03, -0.03, -0.03, -0.06, -0.0, -0.0, -0.0, -0.06, -0.19, -0.19, -0.19, -0.39, -0.08, 0.18, 3.79, -0.06, 0.23, 3.86, -0.05, 0.25, 3.83, -0.07, 0.16, 3.29, -0.08, 0.18, 3.79, -0.06, 0.23, 3.87, -0.05, 0.29, 3.83, -0.05, 0.16, 3.28, -0.08, 0.18, 3.79, -0.06, 0.22, 3.85, -0.05, 0.21, 3.82, -0.03, 0.16, 3.29], "structure": {"cell_A": [[7.123, 0.0, 0.0], [-3.562, 6.169, 0.0], [0.0, 0.0, 38.4]], "symbols": "W W W W W W W W W W W W W W W W W W W W W W W W W W W W W W W W Sb Ni Mn Sb Ni Mn Sb Ni Mn Sb Ni Mn Sb Ni Mn Sb Ni Mn Sb Ni Mn Sb Ni Mn Sb Ni Mn Sb Ni Mn Sb Ni Mn Sb Ni Mn", "substrate_atoms": 32, "positions_from_the_learned_potential_A": [[2.98, 4.6, 7.39], [1.67, 0.27, 7.4], [6.06, 1.3, 7.39], [3.56, 2.06, 7.89], [0.93, 5.58, 8.62], [-1.73, 4.17, 8.62], [0.82, 2.57, 8.62], [-3.56, 6.17, 9.45], [2.72, 0.52, 10.11], [5.31, 2.09, 10.11], [2.66, 3.55, 10.11], [0.0, 4.11, 10.81], [0.89, 1.54, 11.53], [1.78, 6.16, 11.53], [-2.67, 4.63, 11.53], [3.56, 2.06, 12.28], [-0.89, 2.57, 13.0], [1.78, 4.11, 13.0], [-0.89, 5.65, 13.0], [0.0, 0.0, 13.75], [4.43, 3.59, 14.45], [1.79, 2.04, 14.45], [4.46, 0.53, 14.44], [-0.0, 4.11, 15.14], [2.65, 4.61, 15.91], [-1.75, 6.16, 15.91], [-0.9, 1.57, 15.91], [3.56, 2.06, 16.74], [0.8, 5.71, 17.29], [-1.79, 4.01, 17.29], [0.98, 2.62, 17.29], [3.56, 6.17, 18.0], [3.56, 2.05, 31.01], [1.19, 6.17, 30.15], [2.37, 4.11, 29.3], [1.19, 6.17, 27.59], [2.37, 4.11, 26.74], [3.56, 2.05, 25.88], [5.94, 2.05, 24.17], [3.56, 2.05, 23.32], [1.19, 6.17, 22.46], [3.56, 2.05, 20.75], [1.19, 6.17, 19.9], [5.94, 2.05, 19.04], [0.0, 4.11, 31.01], [1.19, 2.05, 30.15], [-1.19, 6.17, 29.3], [1.19, 2.05, 27.59], [-1.19, 6.17, 26.74], [0.0, 4.11, 25.88], [2.37, 4.11, 24.17], [0.0, 4.11, 23.32], [1.19, 2.05, 22.46], [0.0, 4.11, 20.75], [1.19, 2.05, 19.9], [2.37, 4.11, 19.04], [3.56, 6.17, 31.01], [4.75, 4.11, 30.15], [5.94, 2.05, 29.3], [4.75, 4.11, 27.59], [5.94, 2.05, 26.74], [3.56, 6.17, 25.88], [-1.19, 6.17, 24.17], [3.56, 6.17, 23.32], [4.75, 4.11, 22.46], [3.56, 6.17, 20.75], [4.75, 4.11, 19.9], [-1.19, 6.17, 19.04]], "relaxed_positions_A": [[2.98, 4.6, 7.39], [1.67, 0.27, 7.4], [6.06, 1.3, 7.39], [3.56, 2.06, 7.89], [0.93, 5.58, 8.62], [-1.73, 4.17, 8.62], [0.82, 2.57, 8.62], [-3.56, 6.17, 9.45], [2.72, 0.52, 10.11], [5.31, 2.09, 10.11], [2.66, 3.55, 10.11], [0.0, 4.11, 10.81], [0.89, 1.54, 11.53], [1.78, 6.16, 11.53], [-2.67, 4.63, 11.53], [3.56, 2.06, 12.28], [-0.88, 2.57, 13.01], [1.77, 4.12, 13.01], [-0.89, 5.64, 13.01], [-0.0, -0.0, 13.74], [4.44, 3.59, 14.47], [1.8, 2.05, 14.46], [4.45, 0.53, 14.47], [-0.0, 4.11, 15.16], [2.68, 4.63, 15.93], [-1.79, 6.17, 15.93], [-0.89, 1.53, 15.93], [3.56, 2.05, 16.74], [0.81, 5.67, 17.31], [-1.76, 4.04, 17.3], [0.94, 2.63, 17.3], [3.56, 6.17, 18.08], [3.56, 2.05, 30.98], [1.18, 6.17, 30.12], [2.37, 4.11, 29.27], [1.18, 6.17, 27.56], [2.37, 4.11, 26.7], [3.56, 2.05, 25.85], [5.93, 2.05, 24.14], [3.56, 2.05, 23.26], [1.16, 6.15, 22.42], [3.56, 2.05, 20.69], [1.27, 6.1, 19.8], [5.69, 2.04, 18.82], [-0.0, 4.11, 30.98], [1.18, 2.05, 30.12], [-1.19, 6.17, 29.27], [1.18, 2.05, 27.56], [-1.19, 6.17, 26.7], [-0.0, 4.11, 25.85], [2.37, 4.11, 24.14], [-0.0, 4.11, 23.24], [1.18, 2.09, 22.42], [-0.0, 4.11, 20.6], [1.09, 2.01, 19.79], [2.51, 3.91, 18.82], [3.56, 6.17, 30.98], [4.75, 4.11, 30.12], [5.93, 2.05, 29.27], [4.75, 4.11, 27.56], [5.93, 2.05, 26.7], [3.56, 6.17, 25.85], [-1.19, 6.17, 24.14], [3.56, 6.17, 23.33], [4.78, 4.09, 22.42], [3.56, 6.17, 20.87], [4.76, 4.22, 19.8], [-1.08, 6.38, 18.82]], "largest_force_eV_per_A": 0.072}, "run_times": ["structure search with the learned potential PET-MAD and D3 (68 atoms): 109 s on 16 vCPUs (AMD EPYC).", "r²SCAN+rVV10 relaxation of a slab in our DFT code, 5 runs (32 to 68 atoms): 82 to 1,120 s each on 16 vCPUs (AMD EPYC).", "r²SCAN+rVV10 single point of a slab in our DFT code, 2 runs (68 atoms): 238 to 281 s each on 60 vCPUs (AMD EPYC, Intel Xeon).", "r²SCAN+rVV10 single point of a slab in our DFT code, 3 runs (32 to 36 atoms): 29 to 95 s each on 16 vCPUs (AMD EPYC)."]}